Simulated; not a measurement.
{"formula": "Ca4Bi2O", "space_group": "I4/mmm", "property": "vacancy", "of": {"defect": "Bi vacancy", "charge": 0}, "method": {"name": "r²SCAN+rVV10 supercell, relaxed in a fixed cell", "program": "dft", "known_error": "In 25 pure metals the vacancy's energy was 0.3 eV from the measured one on average and up to 1.1 eV off, and five vacancies other than O's in compounds with a gap were 0.2 to 1.1 eV too low; no alloy or metallic compound was checked, and of magnetic compounds only two oxides, whose O vacancies were 0.3 and 0.9 eV too high."}, "notes": ["It is in a supercell of 63 atoms that repeats every 12.9 Å.", "In the compound the chemical potential of Bi is at most its element's, and wherever it is lower, the vacancy costs less by as much.", "This functional tends to spread electrons that may really be localised, with a distortion and a deep level, and no starting structure was made to localise one.", "Only the neutral defect was calculated, though in a crystal with a gap a charged one may cost less.", "The values leave out spin–orbit coupling.", "The remaining notes are on the crystal's structure and ground state.", "Without spin–orbit coupling, the gap in r²SCAN+rVV10 of a compound of Pb, Bi or Po can be far wider than the real one, as it is in PbTe and Bi₂Te₃.", "With spin–orbit coupling a gap in r²SCAN+rVV10 is usually too narrow, so it needn't be nearer the real one than the gap without."], "values": {"formation_energy_with_its_atom_put_in_its_element_eV": 4.09, "the_same_with_no_atom_moved_eV": 4.22, "element_as": "rhombohedral Bi (space group R-3m)", "change_of_net_moment_muB": null}, "structure": {"cell": {"a": 4.716, "c": 16.418}, "sites": [["Ca", "4c", 0, 0.5, 0], ["Ca", "4e", 0, 0, 0.1631], ["Bi", "4e", 0, 0, 0.3594], ["O", "2a", 0, 0, 0]], "relaxed_in": "r²SCAN+rVV10", "starting_structure": "a calculated one from the Materials Project"}, "ground_state": {"method": "r²SCAN+rVV10", "program": "dft", "energy_above_hull_meV_per_atom": 0, "magnetic_order": "none"}, "notes_on_the_results": {"notes": ["Relaxing moves the nearest atoms: 9 Ca by between 0.03 Å inwards and 0.09 Å outwards.", "It has no moment in this cell, where both spins share an odd number of electrons equally, though a lone vacancy would have at least one unpaired. The crystal's gap in r²SCAN+rVV10 is 1.15 eV, and the vacancy leaves 1.0 electrons in the conduction band or near it. Further filled levels lie up to about 0.3 eV above the valence band. Electrons or holes crowd the band of so small a cell, and an estimate of that, 0.34 eV, has been taken off the energy. Even so, the vacancy's energy can lie 0.5 eV from a lone one's.", "A learned potential (PET-OMat) gave DFT its first guess, and found no other low minimum by pushing the atoms around this vacancy. DFT also started from the undistorted crystal, and that gave the form that counts. Also relaxed: the same site from its first guess, 0.08 eV higher (its largest move is Ca's 0.55 Å and its highest filled level lies about 1.3 eV above the valence band)."]}, "run_times": {"this_property": ["The learned potential PET-OMat, relaxations of a supercell with a vacancy (62 atoms, 1 defect position): 33 s on 16 vCPUs (Intel Xeon).", "r²SCAN+rVV10 relaxation in a fixed cell, 4 runs (4 k-points): from 4.5 min (63 atoms, 6 steps) to 6.3 min (62 atoms, spin-polarised, 4 steps) on 16 vCPUs, summing to 22 min.", "r²SCAN+rVV10 single point, 9 runs: from 36 s (63 atoms, 16 k-points) to 3.7 min (62 atoms, 16 k-points, spin-polarised) on 16 vCPUs, summing to 20 min.", "r²SCAN+rVV10 single point, 2 runs: 16 s (7 atoms, 144 k-points) and 4.0 min (62 atoms, 4 k-points) on 4 vCPUs.", "Together these used 12 vCPU-hours.", "Its runs, timed or not, include those on the perfect crystal, but not any shared ones behind its element's energy."]}}